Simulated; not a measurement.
{"formula": "SrThBr6", "space_group": "Pmma", "property": "large polarons", "method": {"name": "r²SCAN+rVV10, by Fröhlich's model and Feynman's solution of it, from the band masses, the Born charges and the vibrations at Γ, with the response to a field in r²SCAN", "program": "dft", "known_error": "In our tests on six simple semiconductors and halides, the electrons' coupling lay within 20% of the value that follows from measurements in five (listed by Devreese, arXiv:cond-mat/0004497) and was half of it in CuCl (whose measured phonon we took from memory), and holes, edges of d or f bands and compounds of Pb, Bi or Po weren't tested."}, "notes": ["Spin–orbit coupling is left out. Where an edge is made of the levels of Th or Br, other than s levels, it can change that carrier's mass severalfold, and the other values change with the mass.", "Masses are in electron masses, at the polar phonons' energy from each band edge, and α is the Fröhlich coupling. The model leaves out short-range forces, which can trap a carrier whatever its α.", "Here k is in the reciprocal vectors of the cell that is given.", "The remaining notes are on the crystal's structure and ground state.", "The gap of a halide in r²SCAN+rVV10 is typically 25 to 35% too narrow, by our tests.", "With spin–orbit coupling a gap in r²SCAN+rVV10 is usually too narrow, so it needn't be nearer the real one than the gap without."], "values": {"electron_frohlich_coupling": 8.65, "electron_polaron_binding_meV": null, "electron_polaron_mass_m_e": null, "hole_frohlich_coupling": 4.98, "hole_polaron_binding_meV": 111, "hole_polaron_mass_m_e": null, "mean_longitudinal_polar_phonon_meV": 21}, "structure": {"cell": {"a": 9.215, "b": 4.387, "c": 11.785}, "sites": [["Sr", "2e", 0.25, 0, 0.2379], ["Th", "2f", 0.25, 0.5, 0.7657], ["Br", "2e", 0.25, 0, 0.592], ["Br", "2f", 0.25, 0.5, 0.0487], ["Br", "4i", 0.0672, 0, 0.8638], ["Br", "4j", 0.0491, 0.5, 0.3483]], "relaxed_in": "r²SCAN+rVV10", "starting_structure": "a calculated one from the Materials Project"}, "ground_state": {"method": "r²SCAN+rVV10", "program": "dft", "energy_above_hull_meV_per_atom": 32, "magnetic_order": "none"}, "notes_on_the_results": {"notes": ["ε∞ is 4.15 and ε₀ is 9.86, and 1/ε∞ − 1/ε₀, as a mean over directions, is 0.137. The longitudinal polar modes that screen most lie between 16 and 23 meV.", "Electrons, at the zone-boundary point k = (0, 0.5, 0): the conductivity mass is 6.2, and α uses ⟨√m⟩² = 6.0. Summed over the polar modes, α is 8.65, and with a mean phonon of 21 meV the length √(ħ/2mω) is 5.5 Å. The polaron is bound by 227 meV, and its mass is 330. The polaron's binding and mass count as no value, since so strongly coupled a carrier may well trap itself and hop, which a large polaron's model doesn't describe. Another valley at Γ, 0.06 eV further from the gap, is left out.", "Holes, at Γ: the conductivity mass is 1.8, and α uses ⟨√m⟩² = 2.1. Summed over the polar modes, α is 4.98, and with a mean phonon of 21 meV the length √(ħ/2mω) is 9.4 Å. The polaron is bound by 111 meV, and its mass is 12. With the band's anisotropy, the coupling adds to the polaron's mass, to first order, as α = 6.78 would in a round band. By direction and band, the masses run from about 0.64 to 13 or more, so one mass stands for them only roughly. The polaron's mass counts as no value, since at so strong a coupling it rises steeply with any error in α, and the carrier may trap itself.", "Each band within 0.12 eV of an edge is calculated out to 0.4 Å⁻¹ from it, and interpolated smoothly between the calculated directions. The conductivity mass is from the carriers' mean squared speed in those bands, by Boltzmann's weights. Their kT is set to two fifths of the phonons' energy, so that a parabolic band's current would be carried at that energy.", "For the coupling and the range of masses, a band is taken as a parabola in each direction, which understates α and the polaron's mass where it flattens further out. Where it doesn't reach the phonons' energy, the parabola is fitted where it comes nearest to that, and is rough. In the coupling, a split-off band counts by its Boltzmann factor at 300 K, or is left out if it's over 0.04 eV away and flat in some direction. A polaron's mass is the conductivity mass times the factor that Feynman's whole solution gives for the ellipsoid that best fits its band."]}, "run_times": {"this_property": ["r²SCAN+rVV10 finite-difference Γ-point phonons with their ground state (16 atoms, 36 k-points): 1.8 min on 16 vCPUs (AMD EPYC).", "r²SCAN DFPT permittivity and Born charges with their ground state (16 atoms, 36 k-points, further k-points of its own for the field's response): 12 s on 16 vCPUs (AMD EPYC).", "r²SCAN+rVV10 single point with band energies, 2 runs (16 atoms, 24 k-points, bands at 56 k-points): 14 s each on 16 vCPUs (AMD EPYC).", "r²SCAN+rVV10 single point with band energies, 2 runs (16 atoms, 24 k-points, bands at 4 k-points): 15 s each on 4 vCPUs (AMD EPYC).", "Together these used 41 vCPU-minutes."]}}